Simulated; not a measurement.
{"formula": "SmB3O6", "space_group": "C2/c", "property": "dielectric response", "method": {"name": "r²SCAN perturbation theory, at 0 K", "program": "our DFT code", "known_error": "In our tests against measurements, in r²SCAN, electronic permittivities of main-group and closed-shell compounds were typically 4% too high (65 crystals), and static ones under 20 were 4% off (85, mostly measured at room temperature); in oxides with 4f in the core, three electronic ones were within 7% and four static ones under 30 were 1 to 22% off."}, "notes": ["The indices and the reflectance, at normal incidence, hold well below the gap and above the vibrations, and the polarisability is by Clausius and Mossotti's relation. A single permittivity is a mean over directions, and the single index and the reflectance follow from the mean electronic permittivity. The principal indices are listed lowest first, and the birefringence is their spread.", "Tensors have x along a and y in the plane of a and b, and a Born tensor is that of the atom at its site's listed position, with a row for each direction of the field. An element's sites are numbered in the structure's order.", "The listed frequencies are harmonic, at Γ and transverse, with each degenerate set given once. Stability away from Γ wasn't calculated.", "The remaining notes are on the crystal's structure and ground state.", "A real form can lie above another if it is made at high pressure or temperature. DFT can also misrank two forms, as r²SCAN puts rutile above anatase, and hcp Co above bcc.", "Sm is calculated as trivalent, with its 4f electrons held in the core, so their moment and levels are left out. Its PAW file is pslibrary's, regenerated with an added f projector that was set by agreement with VASP.", "Sm's empty 4f level may really lie below the conduction band, and narrow the gap.", "The gap in r²SCAN is usually too narrow, unless a real 4f level lies inside it."], "caution": "The crystal's structure or ground state is in some doubt; see the notes after the results.", "values": {"static_permittivity": 8.46, "electronic_permittivity": 3.15, "ionic_permittivity": 5.31, "refractive_index": 1.78, "principal_refractive_indices": [1.72, 1.796, 1.809], "birefringence": 0.088, "reflectance_below_the_gap": 0.078, "electronic_polarisability_Å3_per_formula_unit": 9.87, "static_permittivity_tensor": [[8.38, 0, 0.54], [0, 8.64, 0], [0.54, 0, 8.37]], "electronic_permittivity_tensor": [[3.07, 0, 0.13], [0, 3.27, 0], [0.13, 0, 3.11]], "born_charges_e": [{"site": "Sm", "mean": 3.99, "tensor": [[3.95, 0, 0.14], [0, 3.94, 0], [0.15, 0, 4.07]]}, {"site": "B1", "mean": 2.63, "tensor": [[2.56, 0, 0.13], [0, 2.58, 0], [0.11, 0, 2.75]]}, {"site": "B2", "mean": 2.32, "tensor": [[1.99, 0.46, 0.81], [0.46, 3.05, -0.36], [0.79, -0.32, 1.92]]}, {"site": "O1", "mean": -1.88, "tensor": [[-1.98, 0.44, -0.37], [0.43, -1.78, 0.34], [-0.32, 0.3, -1.89]]}, {"site": "O2", "mean": -1.85, "tensor": [[-1.71, -0.65, -0.21], [-0.72, -1.96, -0.58], [-0.22, -0.6, -1.88]]}, {"site": "O3", "mean": -1.89, "tensor": [[-1.55, -0.01, -0.37], [0.04, -2.57, -0.55], [-0.38, -0.58, -1.56]]}], "infrared_active_frequencies_cm-1": [152, 182, 188, 204, 222, 245, 307, 307, 342, 374, 497, 521, 587, 614, 616, 671, 756, 776, 813, 881, 961, 1050, 1107, 1166, 1296, 1405, 1424], "permittivity_that_each_adds": [0.58, 0.6, 1.29, 0.6, 0.29, 0.24, 0.03, 0.05, 0.03, 0.02, 0.02, 0.16, 0.03, 0.11, 0.0, 0.07, 0.01, 0.04, 0.09, 0.24, 0.17, 0.15, 0.05, 0.22, 0.0, 0.02, 0.2], "other_optical_frequencies_cm-1": [106, 108, 142, 148, 178, 183, 210, 219, 261, 265, 365, 367, 453, 524, 532, 548, 552, 637, 669, 755, 768, 816, 930, 931, 1090, 1105, 1191, 1212, 1434, 1445], "highest_polar_longitudinal_frequency_cm-1": 1577}, "structure": {"cell": {"a": 9.711, "b": 8.047, "c": 6.284, "beta": 126.3}, "sites": [["Sm", "4e", 0, 0.1995, 0.25], ["B", "4e", 0, 0.7796, 0.25], ["B", "8f", 0.2251, 0.4347, 0.0864], ["O", "8f", 0.1051, 0.1104, 0.7092], ["O", "8f", 0.1018, 0.3127, 0.9945], ["O", "8f", 0.2003, 0.4092, 0.503]], "relaxed_in": "r²SCAN", "starting_structure": "a measured one from the Crystallography Open Database"}, "ground_state": {"method": "r²SCAN", "program": "our DFT code", "energy_above_hull_meV_per_atom": 17, "magnetic_order_without_4f_moments": "none"}, "notes_on_the_results": {"notes": ["Of the 5.31 that the ions add to the mean permittivity, 1.29 comes from the vibration at 188 cm⁻¹ (kinetic energy 45% Sm, 42% O and 13% B), 0.60 from that at 204 cm⁻¹ (69% O and 22% Sm) and 0.60 from that at 182 cm⁻¹ (65% O, 22% Sm and 14% B). The lowest vibration that adds 0.1 or more is at 152 cm⁻¹ (56% O, 32% Sm and 12% B), and adds 0.58. The polar vibrations' mean frequency, weighted by what each adds and taken over inverse squares, is 222 cm⁻¹.", "The lowest optical vibration's kinetic energy is 74% Sm and 23% O, and the highest one's 71% B and 28% O.", "The structure's symmetry forbids piezoelectricity.", "The remaining notes are on the crystal's structure and ground state.", "The crystal lies 17 meV per atom above another structure of this formula, one from the Materials Project in space group Pnma."]}, "run_times": {"this_property": ["Our DFT code, r²SCAN DFPT Γ-point phonons, permittivity and Born charges with their ground state (20 atoms, 45 k-points): 4.6 min on 16 vCPUs (AMD EPYC)."]}}